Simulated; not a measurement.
{"reaction": "GeHBr3 → GeHBr2 + Br", "what": "Loss of Br from tribromogermane as a radical, in the gas", "about": "Each species is calculated as one uncharged molecule in vacuum, in its lowest form found, whatever its form in a real solid, liquid or vapour. Molecules are chosen to fill series, and some have never been made.", "series": ["Loss of Br from MHBr3 as a radical, in the gas", "Loss of X from GeHX3 as a radical, in the gas", "Loss of Br from GeBrₙH₄₋ₙ as a radical, in the gas"], "method": {"program": "The DFT code, in Gaussian basis sets, with all electrons and scalar relativity (X2C).", "structures": "Shapes, conformers and spins were searched with the learned potential OrbMol-v2. The lowest few of each spin were then relaxed in PBE0-D3(BJ), which also gave the harmonic vibrations. That used x2c-TZVPPall on C and H, and the energies' basis on other atoms.", "energies": "Single points on those structures, each with a search for lower electronic states, in x2c-TZVPPall (quadruple zeta from K on) with added diffuse functions, and with no counterpoise correction. Open shells are unrestricted, and so is a singlet where that lowers it. Each species has the spin that is lowest in ωB97M-V, which is the main method. ωB97M(2) is a double hybrid.", "CCSD(T)": "On restricted Hartree–Fock orbitals, in x2c-TZVPPall, plus MP2's change on going to x2c-QZVPPall with added diffuse functions. Hf to Hg instead have cc-pwCVTZ-PP and cc-pwCVQZ-PP, with core potentials. The valence is correlated, with any shells just under it, and the rest is frozen. It isn't extrapolated to a complete basis.", "thermal_terms": "An ideal gas at 1 bar, of rigid rotors with PBE0-D3(BJ)'s unscaled harmonic vibrations. The entropy of modes under about 100 cm⁻¹ is damped by Grimme's formula. Only one conformer counts, so entropies and free energies of floppy molecules are rough. All the methods share these terms, and the spin–orbit shift.", "charges_and_bond_orders": "Intrinsic charges and spin populations come from the DFT code's own form of intrinsic atomic orbitals, and bond orders are Wiberg–Mayer indices in similar orbitals.", "spin_orbit_coupling": "Only degenerate radicals' first-order lowering is counted, from their PBE0 orbitals, or for a free atom from the DFT code's built-in PBE atom."}, "check_against_measurements": "On 36 measured main-group bond enthalpies (nearly all to H, halogens or alkyls, and none of them to Ga or In), ωB97M-V is off by a mean of 10 kJ/mol (3.1%), and passes the marks that were set beforehand. Its changes between like molecules are 18% off, and 40 of the 40 clear ones have the right sign. The other methods' mean errors are PBE0-D3(BJ) 4.7% on 39, r²SCAN-D4 5.4% on 39, ωB97M(2) 3.3%, CCSD(T) 3.3% on 38. Cases that the two ωB97M functionals were probably fitted to don't count for those.", "check_of_the_search": "Of 139 random reactions that were searched again, with 2.5 times the effort and other random starts, 0 of 263 species and 2 of 32 saddles came out over 4 kJ/mol lower. The largest fall in a barrier was 41 kJ/mol (13%). The reaction enthalpies moved by a mean of 0.1 kJ/mol (0.04%). That leaves out 1 whose repeat hadn't ended.", "products_less_reactants": {"enthalpy_at_298_K_kJ_per_mol": {"ωB97M-V": 306.9, "PBE0-D3(BJ)": 313.7, "r²SCAN-D4": 310.6, "ωB97M(2)": 323.1, "CCSD(T)": 321.9}, "agreement": "The 5 values agree on its sign. They span 16 kJ/mol, or 5% of ωB97M-V's.", "its_parts_kJ_per_mol": {"ωB97M-V electronic energy": 326.2, "spin–orbit shift": -15.4, "PBE0-D3(BJ) zero-point energy": -5.6, "heating to 298 K": 1.7}, "PBE0-D3(BJ)_entropy_at_298_K_J_per_mol_K": 147, "ωB97M-V_Gibbs_energy_at_1_bar_kJ_per_mol": {"298 K": 263, "500 K": 233, "700 K": 202}, "D3(BJ)_dispersion's_part_of_PBE0's_value_kJ_per_mol": 7.6}, "the_broken_bond_in_PBE0-D3(BJ)": {"ligand": "Br", "distances_Å": {"Ge–Br": 2.281}, "bond_order": 0.94, "relaxed_force_constant_N_per_m": 217, "ligand's_intrinsic_charge_e": -0.21, "ligand's_Bader_charge_e": -0.43, "electronic_energy_to_part_the_unrelaxed_fragments_kJ_per_mol": 334, "their_relaxation_afterwards_kJ_per_mol": {"the rest": -2, "the ligand": 0}}, "ceilings_on_the_rate": {"method": "A rough ceiling, as no path was searched: the equilibrium constant, times the rate at which the two products would rejoin if every collision of hard spheres 5 Å across did so, and at most kT/h. A barrier to rejoining, a change of spin or the need to line up makes the real rate lower, perhaps by powers of ten. It's the forward rate alone, in the high-pressure limit, so a small molecule at a reactor's pressure can be far slower, and a surface far faster. The rates aren't checked against measurements, and an error of 10 kJ/mol changes one 8-fold at 300 °C. The methods share their entropies, whose error can be tenfold too, and isn't in the spread.", "200 °C": {"log10_of_the_rate_per_s": {"ωB97M-V": -16.4, "PBE0-D3(BJ)": -17.2, "r²SCAN-D4": -16.8, "ωB97M(2)": -18.2, "CCSD(T)": -18.1}, "spread_across_methods_in_powers_of_ten": 1.8, "in_ωB97M-V": {"set_by": "the products' parting", "ΔH_kJ_per_mol": 307, "log10_of_the_prefactor_of_exp(−ΔH/RT)_per_s": 17.4}}, "300 °C": {"log10_of_the_rate_per_s": {"ωB97M-V": -10.5, "PBE0-D3(BJ)": -11.2, "r²SCAN-D4": -10.9, "ωB97M(2)": -12.0, "CCSD(T)": -11.9}, "spread_across_methods_in_powers_of_ten": 1.5, "in_ωB97M-V": {"set_by": "the products' parting", "ΔH_kJ_per_mol": 306, "log10_of_the_prefactor_of_exp(−ΔH/RT)_per_s": 17.4}}, "400 °C": {"log10_of_the_rate_per_s": {"ωB97M-V": -6.4, "PBE0-D3(BJ)": -6.9, "r²SCAN-D4": -6.7, "ωB97M(2)": -7.7, "CCSD(T)": -7.6}, "spread_across_methods_in_powers_of_ten": 1.3, "in_ωB97M-V": {"set_by": "the products' parting", "ΔH_kJ_per_mol": 306, "log10_of_the_prefactor_of_exp(−ΔH/RT)_per_s": 17.4}}}, "species": [{"species": "GeHBr3", "name": "tribromogermane", "formula": "HBr3Ge", "spin": "singlet", "starts_relaxed": {"by the learned potential": 16, "by DFT, until clearly higher": 3}, "in_PBE0-D3(BJ)": {"bonds_to_the_centre": [{"ligand": "H", "count": 1, "distances_Å": {"Ge–H": 1.52}, "bond_order": 0.87, "relaxed_force_constant_N_per_m": 279, "ligand's_intrinsic_charge_e": -0.06}, {"ligand": "Br", "count": 3, "distances_Å": {"Ge–Br": 2.28}, "bond_order": 0.94, "relaxed_force_constant_N_per_m": 217, "ligand's_intrinsic_charge_e": -0.21}], "angles_degrees": {"Br–Ge–Br": [109], "Br–Ge–H": [110]}, "centre's_charge_e": {"intrinsic": 0.7, "Bader": 1.57}, "dipole_moment_D": 1.13, "highest_filled_level_eV": -8.57, "orbital_gap_eV": 6.31, "zero_point_energy_kJ_per_mol": 28.6, "entropy_at_298_K_J_per_mol_K": 361, "strongest_harmonic_infrared_bands_[cm⁻¹,km/mol]": [[126, 2], [275, 5], [328, 118], [681, 143], [2182, 38]], "atoms_Å": "Ge 0.000 0.000 0.000; H 1.107 -0.836 -0.622; Br 0.681 2.167 0.200; Br -0.517 -0.812 2.067; Br -1.860 -0.076 -1.317"}}, {"species": "GeHBr2", "name": "dibromohydridogermanium", "formula": "HBr2Ge", "spin": "doublet", "⟨S²⟩_in_ωB97M-V": 0.754, "starts_relaxed": {"by the learned potential": 16, "by DFT, until clearly higher": 3}, "in_PBE0-D3(BJ)": {"bonds_to_the_centre": [{"ligand": "H", "count": 1, "distances_Å": {"Ge–H": 1.551}, "bond_order": 0.9, "relaxed_force_constant_N_per_m": 232, "ligand's_intrinsic_charge_e": -0.06}, {"ligand": "Br", "count": 2, "distances_Å": {"Ge–Br": 2.306}, "bond_order": 1.02, "relaxed_force_constant_N_per_m": 196, "ligand's_intrinsic_charge_e": -0.21}], "angles_degrees": {"Br–Ge–Br": [110], "Br–Ge–H": [107]}, "centre's_charge_e": {"intrinsic": 0.48, "Bader": 1.16}, "centre's_intrinsic_spin_population": 0.66, "dipole_moment_D": 1.49, "highest_filled_level_eV": -6.97, "orbital_gap_eV": 2.93, "zero_point_energy_kJ_per_mol": 23.0, "entropy_at_298_K_J_per_mol_K": 333, "strongest_harmonic_infrared_bands_[cm⁻¹,km/mol]": [[281, 12], [311, 61], [543, 4], [624, 40], [1994, 71]], "atoms_Å": "Ge 0.000 0.000 0.000; H 1.158 -0.893 -0.518; Br 0.786 2.167 0.049; Br -0.482 -0.695 2.145"}}, {"species": "Br", "name": "bromine atom", "formula": "Br", "smiles": "[Br]", "spin": "doublet", "⟨S²⟩_in_ωB97M-V": 0.752}], "run_times": ["search over shapes, conformers and spins, with the learned potential OrbMol-v2, 2 runs (4 to 5 atoms): 18 to 27 s each on 4 vCPUs (AMD EPYC).", "PBE0-D3(BJ) relaxations and vibrations, in the DFT code, 3 runs (1 to 5 atoms): 7 to 478 s each on 4 vCPUs (AMD EPYC, Intel Xeon).", "single points in four functionals, with PBE0's charges and bond orders, in the DFT code, 3 runs (1 to 5 atoms): 12 to 103 s each on 4 vCPUs (AMD EPYC, Intel Xeon).", "CCSD(T) in a triple-zeta basis, and MP2 in a quadruple-zeta one, in the DFT code (5 atoms): 34 s on 16 vCPUs (AMD EPYC).", "CCSD(T) in a triple-zeta basis, and MP2 in a quadruple-zeta one, in the DFT code (4 atoms): 62 s on 8 vCPUs (AMD EPYC).", "CCSD(T) in a triple-zeta basis, and MP2 in a quadruple-zeta one, in the DFT code (1 atoms): 4 s on 4 vCPUs (AMD EPYC).", "PBE0-D3(BJ) single points of the two unrelaxed fragments, in the DFT code (4 atoms): 9 s on 4 vCPUs (AMD EPYC)."]}